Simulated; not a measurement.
{"formula": "Rb2Pd3Se4", "space_group": "Fddd", "property": "point defect", "of": {"defect": "Rb vacancy"}, "method": {"name": "HSE06 supercell at one k-point, with the atoms held where r²SCAN+rVV10 left them after a search in PBEsol, and corrected for its size", "program": "VASP 6.6.1, with our DFT code for the band gap and the permittivities, and pydefect 0.10.1 for the correction"}, "notes": ["Charges from +1 to −1 were calculated, in a supercell of 54 atoms whose images lie 11.0 Å apart. There, at one mean-value k-point, away from Γ, VASP relaxed five defect structures with PBEsol, and then, with r²SCAN+rVV10, the best at each charge that the defect held. A relaxation stops, often at its first step in the second functional, once it is predicted to gain under 4 meV more in the first or 8 meV in the second, and that gain is counted. One that runs out of steps may have up to 50 meV left. The size correction (after Kumagai and Oba) uses a static permittivity of 8.7 to 10.7 by axis."], "caution": "The crystal's structure or ground state is in some doubt; see the notes after the results.", "values": {"host_band_gap_eV": 1.63, "stable_charges": [0, -1], "transition_levels": [{"charges": "0/-1", "above_valence_band_eV": 0.25, "below_conduction_band_eV": 1.38}]}, "structure": {"origin_choice": 2, "cell": {"a": 6.36, "b": 11.051, "c": 26.861}, "sites": [["Rb", "16g", 0.125, 0.125, 0.5502], ["Pd", "8a", 0.125, 0.125, 0.125], ["Pd", "16g", 0.125, 0.125, 0.3746], ["Se", "32h", 0.1217, 0.2914, 0.0637]], "relaxed_in": "r²SCAN+rVV10", "starting_structure": "a calculated one from the Materials Project"}, "ground_state": {"method": "r²SCAN+rVV10", "program": "our DFT code", "energy_above_hull_meV_per_atom": 0, "magnetic_order": "none"}, "notes_on_the_results": {"notes": ["VASP then ran HSE06 on two of the defect's structures and on the perfect cell, with the atoms held. Those are the states that were stable in r²SCAN or might become so, and the hybrid hasn't tested any other charge. The valence-band top is the perfect cell's highest level, moved by r²SCAN's step from its k-point to the true top, and the gap of 1.6 eV is HSE06's by our DFT code.", "As the Fermi level rises through the gap, the defect's charge goes from 0 to −1. (0/−1) lies 0.25 eV above the valence-band top and 1.38 eV below the conduction-band bottom. No positive state was found to be stable in the gap.", "Counting from the valence-band top, the study from r²SCAN+rVV10's energies, in the same gap, has (0/−1) at 0.42 eV.", "At a charge of −1, its 8 nearest Se (at first 3.56 to 3.71 Å away) move by under 0.05 Å on average, its 6 nearest Pd (at first 3.77 Å away) move by under 0.05 Å on average, and its 3 nearest Rb (at first 4.02 to 4.17 Å away) move about 0.25 Å inwards. At a charge of 0, with one unpaired electron, its 8 nearest Se (at first 3.56 to 3.71 Å away) move by under 0.05 Å on average, its 6 nearest Pd (at first 3.77 Å away) move about 0.05 Å outwards, and its 3 nearest Rb (at first 4.02 to 4.17 Å away) move about 0.25 Å inwards.", "The remaining notes are on the crystal's structure and ground state.", "At its size, the gap in r²SCAN+rVV10 is typically 20 to 40% too narrow, by our tests, and can be under half the real one."], "on_the_method": {"known_error": "This sort of defect wasn't checked systematically, but donors' levels deeper than 0.1 eV were 0.3 eV from measured ones on average, and anion vacancies' 0.5 eV."}}, "run_times": {"this_property": ["Our DFT code, r²SCAN single point, 2 runs (18 atoms): 17 s (20 k-points) and 32 s (96 k-points) on 4 vCPUs (AMD EPYC).", "Our DFT code, r²SCAN single point with band energies, 3 runs (18 atoms, 20 k-points): from 12 s (bands at 34 k-points) to 15 s (bands at 43 k-points) on 16 vCPUs (AMD EPYC), summing to 40 s.", "Our DFT code, HSE06 single point with band energies (18 atoms, 50 k-points, bands at 4 k-points): 5.9 min on 32 vCPUs (AMD EPYC).", "Our DFT code, r²SCAN single point with band energies (18 atoms, 75 k-points, bands at 4 k-points): 14 s on 4 vCPUs (AMD EPYC).", "Our DFT code, r²SCAN DFPT Γ-point phonons, permittivity and Born charges with their ground state (18 atoms, 75 k-points, further k-points of its own for the field's response): 2.0 min on 16 vCPUs (AMD EPYC).", "pydefect, finite-size charge corrections, 9 runs: 2 to 3 s each on 4 vCPUs (AMD EPYC), summing to 21 s.", "Its runs, timed or not, include those on the perfect crystal, and the semilocal search for the defect's structures."]}}